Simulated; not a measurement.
{"formula": "Fe5Sn7", "space_group": "I4mm", "property": "Bader charges", "method": {"name": "r²SCAN, with Bader's analysis of the density", "program": "our DFT code", "known_error": "In our tests on over 100 crystals, our DFT code's and VASP's mean charges of an element differed by 0.01 e in the median, and by about 0.3 e at most, in perchlorates, where our DFT code's match a calculation with all the electrons."}, "notes": ["Sites are numbered by element in the order of the structure's list, and are given only where an element's atoms differ by 0.05 e or more.", "A Bader charge is not an oxidation state: in a salt it's usually smaller, and in an alloy it also counts how the atoms share the space.", "Our own script averages the atoms' charges, and gives any maximum of the density on a bond between two like atoms of a non-metal or metalloid to those atoms.", "Electrons between the atoms, as in an electride, count as an atom's unless the density has a maximum there.", "The values leave out spin–orbit coupling.", "The remaining notes are on the crystal's structure and ground state.", "r²SCAN puts the magnetic metals Cr, Fe and Co too low in energy beside many of their compounds, so one that has been made can seem unstable, most of all where that element is among its competing phases. r²SCAN puts grey tin, the reference for Sn, about 0.1 eV per atom too far below white tin, the metal (against the real difference in Mehl et al., arXiv:2010.07168). So a metal's formation energy can be about 0.1 eV too high for each Sn atom, as our fit to measured intermetallics also finds, with a wide scatter. That changes its energy above the hull only where elemental Sn is a competing phase.", "r²SCAN can give a metal moments that are too large, or that the real one lacks, and can choose the wrong order."], "structure": {"cell": {"a": 8.435, "c": 6.578}, "sites": [["Fe", "2a", 0, 0, 0], ["Fe", "8d", 0.2089, 0, 0.2824], ["Sn", "2a", 0, 0, 0.6032], ["Sn", "4b", 0, 0.5, 0.061], ["Sn", "8c", 0.2185, 0.2185, 0.9566]], "relaxed_in": "r²SCAN", "starting_structure": "a calculated one from the Alexandria database"}, "values": {"mean_charges_e": {"Fe": 0.01, "Sn": -0.01}, "charges_of_unlike_sites_e": {"Fe1": -0.1, "Fe2": 0.04, "Sn1": 0.05, "Sn2": -0.07, "Sn3": 0.01}, "mean_basin_volumes_Å3": {"Fe": 13.4, "Sn": 23.9}}, "ground_state": {"method": "r²SCAN", "program": "our DFT code", "energy_above_hull_meV_per_atom": 156, "magnetic_order": "antiferromagnetic"}, "run_times": {"this_property": ["Our DFT code, r²SCAN single point with Bader charges (24 atoms, 180 k-points, spin-polarised): 1.8 min on 16 vCPUs (AMD EPYC)."]}}